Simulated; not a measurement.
{"formula": "Ce2Te4O11Cl2", "space_group": "P-1", "property": "band gap", "method": {"name": "HSE06, without phonons or spin–orbit coupling, but for the values that name the coupling", "program": "dft", "known_error": "In our three tests on gaps that end in an empty f level, HSE06 without spin–orbit coupling lay 0 to 1.1 eV above the measured optical gap."}, "notes": ["The change that spin–orbit coupling makes to the gap is from HSE06 made self-consistent with it.", "HSE06's band edges weren't searched for again with the coupling, so its gap with that may really be narrower.", "Coordinates of k are in the reciprocal axes of the conventional cell."], "caution": "The crystal's structure or ground state is in some doubt; see the notes after the results.", "structure": {"cell": {"a": 8.168, "b": 9.762, "c": 10.615, "alpha": 109.41, "beta": 108.99, "gamma": 98.22}, "sites": [["Ce", "2i", 0.1185, 0.3898, 0.3815], ["Ce", "2i", 0.3791, 0.1179, 0.1132], ["Te", "2i", 0.0364, 0.7392, 0.0475], ["Te", "2i", 0.2453, 0.9841, 0.6935], ["Te", "2i", 0.3005, 0.4648, 0.7605], ["Te", "2i", 0.4922, 0.234, 0.5021], ["Cl", "2i", 0.1343, 0.9019, 0.3922], ["Cl", "2i", 0.3935, 0.6192, 0.1222], ["O", "2i", 0.0087, 0.3532, 0.1507], ["O", "2i", 0.0653, 0.8193, 0.653], ["O", "2i", 0.1018, 0.4908, 0.6192], ["O", "2i", 0.1562, 0.175, 0.9742], ["O", "2i", 0.2113, 0.9121, 0.0911], ["O", "2i", 0.3255, 0.2418, 0.3322], ["O", "2i", 0.3265, 0.5932, 0.4395], ["O", "2i", 0.3392, 0.3633, 0.5879], ["O", "2i", 0.3819, 0.0036, 0.8874], ["O", "2i", 0.4216, 0.884, 0.6562], ["O", "2i", 0.4437, 0.6574, 0.8214]], "relaxed_in": "r²SCAN", "starting_structure": "a measured one from the Crystallography Open Database"}, "values": {"band_gap_eV": 2.8, "gap_type": "indirect, but nearly direct", "valence_top_at": "zone-boundary point k = (0.5, 0, −0.5)", "conduction_bottom_at": "zone-boundary point k = (0, 0.5, 0)", "least_direct_gap_eV": 2.82, "least_direct_gap_at": "zone-boundary point k = (0.5, 0, −0.5)", "band_gap_with_spin_orbit_eV": 2.66, "least_direct_gap_with_spin_orbit_eV": 2.68}, "ground_state": {"method": "r²SCAN", "program": "dft", "energy_above_hull_meV_per_atom": 0, "band_gap_eV": 1.59, "band_gap_with_spin_orbit_eV": 1.49, "magnetic_order": "none"}, "notes_on_the_results": {"notes": ["The remaining notes are on the crystal's structure and ground state.", "The ground state's band edges weren't searched for again with spin–orbit coupling, so its gap with that may be too wide."]}, "run_times": {"this_property": ["HSE06 single point with band energies, 2 runs (38 atoms): 3.1 min (8 k-points, bands at 2 k-points) and 6.8 min (12 k-points, bands at 4 k-points) on 32 vCPUs.", "HSE06+SOC single point with band energies (38 atoms, 8 k-points, bands at 2 k-points): 27 min on 32 vCPUs (AMD EPYC).", "Together these used 20 vCPU-hours."]}}